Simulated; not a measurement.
{"formula": "PbIn6Cl8", "space_group": "R-3", "property": "relaxed structure and formation energy", "method": {"name": "r²SCAN+rVV10", "program": "dft"}, "notes": ["The values with spin–orbit coupling rest on a further run, with no atom moved. All the others leave it out. In our tests on four compounds of Pb, formation energies lay 0.12 eV per atom below measured enthalpies on average without the coupling, and 0.03 below with it.", "The hull is built from a list of measured and predicted phases of these elements, in the same method. Most of those were relaxed by a learned potential and then loosely by DFT, which in a few left the potential's cell as it was.", "Without spin–orbit coupling, which lowers free atoms of Tl, Pb, Bi and Po, the cohesive energy is too high.", "A label such as Cl1 counts that element's sites, in the structure's order.", "The formation energy is relative to fcc Pb, fcc In and Cl₂ molecules.", "Our list of phases has no other structure of this formula, so none was compared.", "Without spin–orbit coupling, the gap in r²SCAN+rVV10 of a halide of Tl or Pb is typically about 10% too narrow.", "With spin–orbit coupling a gap in r²SCAN+rVV10 is usually too narrow, so it needn't be nearer the real one than the gap without."], "structure": {"cell": {"a": 9.623, "c": 17.823}, "sites": [["Pb", "3a", 0, 0, 0], ["In", "18f", 0.0543, 0.3099, 0.248], ["Cl", "6c", 0, 0, 0.2747], ["Cl", "18f", 0.0263, 0.7688, 0.91]], "relaxed_in": "r²SCAN+rVV10", "before_relaxation": {"source": "a calculated one from the Alexandria database", "space_group": "R-3", "cell": {"a": 10.028, "c": 18.157}, "sites": [["Pb", "3a", 0, 0, 0], ["In", "18f", 0.0339, 0.2912, 0.2529], ["Cl", "6c", 0, 0, 0.2965], ["Cl", "18f", 0.0176, 0.7671, 0.9121]]}}, "values": {"formation_energy_eV_per_atom": -1.043, "energy_above_hull_meV_per_atom": 58, "cohesive_energy_eV_per_atom": 3.01, "band_gap_eV": 2.7, "gap_is_direct": true, "least_direct_gap_eV": 2.7, "density_g_per_cm3": 4.11, "volume_Å3_per_atom": 31.76, "magnetic_order": "none", "formation_energy_with_spin_orbit_eV_per_atom": -1.017, "band_gap_with_spin_orbit_eV": 2.51, "least_direct_gap_with_spin_orbit_eV": 2.53, "dimensions_of_bonding": 3, "is_polar": false, "nearest_neighbours_Å": {"In–Cl": 2.8, "Pb–Cl": 2.85}, "neighbours": {"Pb": "6 Cl at 2.85 Å [PbCl₆ octahedron]", "In": "3 Cl (1 at 2.80, 1 at 2.92 and 1 at 3.02 Å) and 1 In at 3.63 Å [InCl₃, with angles of 75, 76 and 90°; 2 more Cl at 3.43 to 3.49 Å]", "Cl1": "3 In at 2.80 Å", "Cl2": "1 Pb at 2.85 Å and 2 In at 2.92 and 3.02 Å"}, "lowest_mixture_of_other_formulas": [{"formula": "In7Cl9", "space_group": "Pa-3", "share_of_atoms": 0.711, "formation_energy_eV_per_atom": -1.137, "structure_is_from": "the Materials Project"}, {"formula": "PbCl2", "space_group": "Pnma", "share_of_atoms": 0.2, "formation_energy_eV_per_atom": -1.464, "structure_is_from": "the Materials Project"}, {"formula": "In", "share_of_atoms": 0.089}], "energy_above_that_mixture_meV_per_atom": 58}, "notes_on_the_results": {"notes": ["DFT reaches this structure both by itself and after a learned potential has taken the relaxation's first steps. No distortion of lower symmetry was looked for, except any that an order of spins or orbitals brings, so the crystal may be unstable against one.", "Through its 6 Cl, Pb shares corners with 12 In. Through its 3 Cl, In shares an edge with 1 In, and corners with 2 Pb and 2 In (In–Cl–In 117°).", "No moments survive from a start with parallel spins.", "The band gap is direct, at the zone-boundary point k = (0.5, 0, 0.5). Here k is in the reciprocal axes of the conventional cell."], "on_the_method": {"known_error": "On compounds with a large volume per atom in our tests, it missed measured formation enthalpies by 0.06 eV per atom and volumes by 1.7% on average. Its competing phases and elements may have used any of our builds. Put on one zero, their energies agreed within 0.13 meV per atom in nine of ten, but about one magnetic run in fifty ended in another state."}}, "run_times": {"relaxation_and_ground_state": ["The learned potential PET-MAD, first guess at the structure, which DFT may not use (15 atoms): 11 s on 4 vCPUs (Intel Xeon).", "r²SCAN+rVV10 single point, 3 runs (15 atoms, 3×3×3 k-mesh): from 9 s to 21 s (both of those: spin-polarised) on 4 vCPUs, summing to 44 s.", "r²SCAN+rVV10 relaxation, 3 runs (15 atoms): from 7 s (80 k-points, 2 steps) to 15 s (3×3×3 k-mesh, 8 steps) on 16 vCPUs (Intel Xeon), summing to 34 s.", "r²SCAN+rVV10 single point with band energies, 2 runs (15 atoms, 3×3×3 k-mesh): 9 s (bands at 24 k-points) and 10 s (bands at 45 k-points) on 16 vCPUs (Intel Xeon).", "r²SCAN+rVV10+SOC single point with band energies, 2 runs (15 atoms, 3×3×3 k-mesh): 16 s (bands at 11 k-points) and 22 s (with a search for the band edges over many further k-points) on 16 vCPUs (Intel Xeon).", "Together these used 28 vCPU-minutes."]}}